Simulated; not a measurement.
{"formula": "Mg2NiIn8", "space_group": "P4/mmm", "property": "optical response and colour of a metal", "method": {"name": "r²SCAN", "program": "dft", "known_error": "In our tests on 21 metals, its reflectance near 633 nm missed the measured one by 4 percentage points in the median, but by 19 to 28 in copper, TiN and AuAl₂, and in an earlier test by 38 in VN."}, "notes": ["The spectrum is that of independent particles, without local fields or spin–orbit coupling. The free electrons' damping isn't calculated, but taken as 0.1 eV. The transitions between bands are smeared by 0.1 eV, and their lifetimes, which would smooth peaks and dips, are left out.", "A reflectance is a flat surface's at normal incidence, and the colour is that of its mirror reflection in daylight. They and ε are means over polarisations. The film is free-standing and has that mean ε, and the sunlight is AM1.5G. The sphere is far smaller than the wavelength, and a value for a range is a mean over photon energy.", "The lowest plasmon is taken as the first energy at which ε₁ rises through zero with an ε₂ under 2, or under 5 if that zero is sharp. The strongest peak of energy loss can lie far higher. Over 8 eV ε₁ often grazes zero, so the plasmon can be many eV wide, and another zero could have counted. Its energy hasn't been tested against measurement."], "structure": {"cell": {"a": 4.494, "c": 12.421}, "sites": [["Mg", "2g", 0, 0, 0.3104], ["Ni", "1a", 0, 0, 0], ["In", "2e", 0, 0.5, 0.5], ["In", "2h", 0.5, 0.5, 0.3052], ["In", "4i", 0, 0.5, 0.1211]], "relaxed_in": "r²SCAN", "starting_structure": "a calculated one from the Alexandria database"}, "values": {"unscreened_plasma_energy_of_free_electrons_eV": 6.91, "least_unscreened_plasma_energy_over_polarisations_eV": 6.25, "polarisation_of_plasmon_and_onset": "across c", "lowest_plasmon_eV": 11.58, "interband_onset_eV": null, "reflectance_percent": {"450 nm": 83, "550 nm": 83, "633 nm": 83, "650 nm": 83}, "permittivity_at_633_nm": {"ε1": -34, "ε2": 24}, "interband_ε2": {"0.5 eV": 171, "0.75 eV": 101, "1 eV": 56, "1.25 eV": 45, "1.5 eV": 40, "2 eV": 22, "3 eV": 7.9, "5 eV": 1.9}, "plasmonic_quality_−ε1/ε2_at_633_nm": 1.4, "colour_CIELAB": {"L*": 93, "a*": 0, "b*": 0, "C*": 1}, "sunlight_absorbed_by_an_opaque_piece_percent": 16, "daylight_through_a_10_nm_film_percent": 14, "width_of_hyperbolic_range_eV": 0.0, "absorption_of_a_small_sphere_in_water_um2_per_um3": {"400 to 700 nm": 6.4, "700 to 1350 nm": 1.7}, "mean_interband_ε2_from_800_to_2500_nm": 74}, "ground_state": {"method": "r²SCAN", "program": "dft", "energy_above_hull_meV_per_atom": 35, "magnetic_order": "none"}, "notes_on_the_results": {"notes": ["The free electrons' plasma energy is 6.91 eV (7.2 across c and 6.2 along c). The plasmon is given for light polarised across c, where the crystal conducts best. With the transitions between bands, the lowest plasmon lies at 11.58 eV, where that polarisation's ε₁ rises through zero and ε₂, with the free electrons' part, is 0.19.", "For light polarised across c, the ε₂ of the transitions between bands is already over 1 at 0.3 eV, the lowest energy that is looked at, so no onset is given. A clear window, in which it stays under 1 just above the plasmon, is looked for only where the plasmon lies under 5 eV.", "At 633 nm, depending on the polarisation, it reflects 82% across c and 86% along c, a contrast of 4 points.", "The absorption of a small sphere of it in water has no strong, clear peak between 0.5 and 5 eV, but rises to 109 μm² per μm³ by 5 eV. The sphere's plasmon needs ε₁ near −3.5 and a small ε₂."]}, "run_times": {"this_property": ["r²SCAN single point with independent-particle optics (11 atoms, 256 k-points, 128-point k-mesh for the optics, 150 bands, k·p interpolation between the k-points): 2.4 min on 4 vCPUs (AMD EPYC)."]}}